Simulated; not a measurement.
{"formula": "Ba2TaO3N", "space_group": "Cmcm", "property": "effective masses", "method": {"name": "r²SCAN without spin–orbit coupling or phonons, as the bare bands' conductivity masses, averaged over each edge's carriers at 300 K", "program": "The DFT code and BoltzTraP2 26.3.1", "known_error": "In our tests against HSE06 with spin–orbit coupling, r²SCAN's mean masses were 8% off for the electrons of 12 semiconductors and 13% off for the holes of nine, which were mostly too light."}, "notes": ["A carrier's mass is the harmonic mean over directions.", "The distance to the next band is the least at one k-point, among the states within 0.1 eV of the edge.", "Spin–orbit coupling on its heavy atoms can change the masses markedly.", "Values are capped at 50 mₑ. A heavier mass is only rough, and the interpolation's noise can make it far too light.", "The remaining notes are on the crystal's structure and ground state.", "The gap in r²SCAN is typically 20 to 30% too narrow, by our tests."], "structure": {"cell": {"a": 13.396, "b": 5.854, "c": 5.817}, "sites": [["Ba", "8g", 0.1454, 0.2383, 0.25], ["Ta", "4c", 0, 0.7306, 0.25], ["O", "4a", 0, 0, 0], ["O", "8g", 0.1504, 0.7615, 0.25], ["N", "4b", 0, 0.5, 0]], "relaxed_in": "r²SCAN", "starting_structure": "a calculated one from the Open Quantum Materials Database"}, "values": {"electron_mass_mₑ": 0.33, "electron_masses_by_direction_mₑ": {"along c": 0.18, "along b": 0.29, "along a": "over 50"}, "electron_density_of_states_mass_mₑ": 1.1, "effective_density_of_conduction_states_at_300_K_per_cm3": 3e+19, "conduction_bottom_at": "Γ", "distance_to_the_next_conduction_band_eV": 0.98, "hole_mass_mₑ": 0.58, "hole_masses_by_direction_mₑ": {"along c": 0.27, "along b": 0.69, "along a": "over 50"}, "hole_density_of_states_mass_mₑ": 1.8, "effective_density_of_valence_states_at_300_K_per_cm3": 5.9e+19, "valence_top_at": "Γ", "distance_to_the_next_valence_band_eV": 0.84}, "ground_state": {"method": "r²SCAN", "program": "dft", "energy_above_hull_meV_per_atom": 0, "magnetic_order": "none"}, "notes_on_the_results": {"notes": ["Electrons, whose edge lies at Γ: 0.18 mₑ along c, 0.29 along b and 350 along a, with a harmonic mean of 0.33. Their density-of-states mass, with all bands and valleys, is 1.12 mₑ. At the edge's own wavevector, the next band lies 1.13 eV higher. Among the states within 0.1 eV of the edge, that vertical distance falls to about 0.98 eV.", "Holes, whose edge lies at Γ: 0.27 mₑ along c, 0.69 along b and 1700 along a, with a harmonic mean of 0.58. Their density-of-states mass, with all bands and valleys, is 1.76 mₑ. At the edge's own wavevector, the next band lies 0.98 eV lower. Among the states within 0.1 eV of the edge, that vertical distance falls to about 0.84 eV."]}, "run_times": {"this_property": ["r²SCAN single point with band energies (14 atoms, 36 k-points, bands at 50 k-points): 14 s on 4 vCPUs (AMD EPYC).", "r²SCAN single point with band energies, 5 runs (14 atoms, 36 k-points): from 8 s (bands at 94 k-points) to 16 s (bands at 320 k-points) on 16 vCPUs (AMD EPYC), summing to 59 s.", "BoltzTraP2, band interpolation and Boltzmann transport (14 atoms, 2 bands, 579 irreducible k-points): 16 s on 4 vCPUs (AMD EPYC).", "Together these used 18 vCPU-minutes."]}}